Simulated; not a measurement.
{"formula": "CoMn2S4", "space_group": "C2/m", "property": "lattice thermal conductivity", "of": {"temperature_K": 300}, "method": {"name": "the phonons' Boltzmann equation with three-phonon, four-phonon and isotope scattering but none by electrons or spins, and wave-like tunnelling between branches, on forces from r²SCAN", "program": "The DFT code, phono3py 4.13 and FourPhonon 1.3, with our own scripts for the force constants", "known_error": "In our test on six metals, against the lattice's part in published calculations that have the electrons' scattering, three came within 15% and three were about 2 to 4 times too high, and four carbides and nitrides that we checked for their high values were 4 to 9 times too high."}, "notes": ["The crystal is taken as perfectly ordered, and any mixing of its elements on one kind of site, as in a solid solution, would usually lower the conductivity, and greatly if their masses differ widely.", "The conductivity is a mean over directions, for the perfect lattice as it is at 0 K, whether or not that survives to this temperature.", "The force constants were fitted to the forces in 206 randomly displaced supercells, without the long-range forces of Born charges, which need a gap.", "The forces are those of the ferrimagnetic state that was calculated, at 0 K. Heat that the spins carry is left out, and so is their scattering of phonons. That scattering would lower the lattice's part, above all where the spins are disordered.", "In r²SCAN the crystal has no gap, or one of under 0.1 eV. Heat that electrons carry, which is most of a good metal's, is left out, and so is their scattering of phonons. In our test, InAs, InSb and black phosphorus, whose calculated gaps are under 0.1 eV, came within 13% of their measured conductivities. Cu, TiC and θ-TaN came within 15% of the lattice's part in published calculations that have that scattering, but W was 4 times as high. Al was about 2 to 3.5 times as high as published even without it. TiN, HfN, TaC and NbC, which were checked for their high values, were 4 to 9 times as high as published lattice parts.", "The strongest bonds set the cubic forces' share, which says little of a loosely held atom.", "The carriers' medians are weighted by the heat that each mode carries, and that of the free path needn't be the product of the other two. These medians follow whichever modes still carry the heat, so more scattering can raise them.", "Branches are counted from the lowest at each wavevector.", "The phonons' mesh has 1,530 wavevectors, and a listed mode's share of the heat is that of all its equivalent wavevectors together. The modes nearest Γ also stand for the longer waves that the mesh misses, so their shares, and those of the lowest frequencies, depend on the mesh.", "Tunnelling between branches is in the conductivity, and is left out of the shares of the heat and of the medians.", "An element's sites are numbered in the order in which the structure lists them.", "The heat capacity and the diffusivity too are the vibrations' alone.", "The supercells' electrons are smeared by 0.2 eV, which weakens any anomaly that comes from the Fermi surface.", "Wavevectors q are in the reciprocal axes of the conventional cell.", "The remaining notes are on the crystal's structure and ground state.", "Without a U, r²SCAN can turn an insulating sulfide or selenide with moments into a metal, as r²SCAN did GaV₄S₈ in our tests, though most such metals had no gap in HSE06 either.", "r²SCAN can give a metal moments that are too large, or that the real one lacks, and can choose the wrong order."], "caution": "Some of these results are doubtful; see the notes after them.", "structure": {"cell": {"a": 12.476, "b": 3.492, "c": 5.97, "beta": 117.71}, "sites": [["Co", "2a", 0, 0, 0], ["Mn", "4i", 0.2637, 0, 0.2789], ["S", "4i", 0.1191, 0, 0.4411], ["S", "4i", 0.3689, 0, 0.0264]], "relaxed_in": "r²SCAN", "starting_structure": "a calculated one from the Alexandria database"}, "values": {"conductivity_W_per_m_K": 1.6, "conductivity_by_axis_W_per_m_K": {"a": 1.3, "b": 1.8, "c": 1.4}, "principal_conductivities_W_per_m_K": [1.3, 1.6, 1.8], "isotopically_pure_conductivity_W_per_m_K": 1.6, "conductivity_in_100_nm_grains_W_per_m_K": 1.4, "conductivity_by_axis_within_one_100_nm_grain_W_per_m_K": {"a": 1.1, "b": 1.7, "c": 1.3}, "frequency_below_which_heat_is_carried_in_100_nm_grains_cm-1": {"50%": 71, "90%": 221}, "percent_of_heat_by_the_lowest_three_branches_in_100_nm_grains": 64, "lattice_thermal_diffusivity_mm2_per_s": 0.67, "isochoric_heat_capacity_MJ_per_m3_K": 2.32, "heat_carriers": {"median_free_path_nm": 5.1, "median_speed_km_per_s": 2.6, "median_lifetime_ps": 1.9, "percent_of_heat_capacity_that_carries_half_the_heat": 1.5}, "frequency_below_which_heat_is_carried_cm-1": {"50%": 62, "90%": 209}, "percent_of_heat_by_frequency_cm-1": {"0 to 25": 9, "25 to 50": 30, "50 to 75": 21, "75 to 100": 9, "100 to 125": 7, "125 to 150": 7, "150 to 175": 5, "175 to 200": 2, "200 to 225": 3, "225 to 250": 4, "over 250": 4}, "percent_of_heat_by_branch": {"1": 17, "2": 25, "3": 27, "4": 5, "5": 3, "6": 2, "7 to 21": 21}, "modes_that_carry_the_most_heat": [{"branch": 3, "at": "q = (1/5, 0, 0)", "equivalent_wavevectors": 2, "frequency_cm-1": 30, "speed_km_per_s": 4.9, "lifetime_ps": 33, "percent_of_heat": 5.5}, {"branch": 3, "at": "q = (0, 1/17, 0)", "equivalent_wavevectors": 2, "frequency_cm-1": 29, "speed_km_per_s": 5.1, "lifetime_ps": 16, "percent_of_heat": 2.8}, {"branch": 2, "at": "q = (1/5, 1/17, 0)", "equivalent_wavevectors": 4, "frequency_cm-1": 24, "speed_km_per_s": 2.9, "lifetime_ps": 20, "percent_of_heat": 1.9}, {"branch": 3, "at": "q = (1/5, 0, −1/9)", "equivalent_wavevectors": 2, "frequency_cm-1": 33, "speed_km_per_s": 4.8, "lifetime_ps": 10, "percent_of_heat": 1.8}, {"branch": 2, "at": "q = (0, 0, 1/9)", "equivalent_wavevectors": 2, "frequency_cm-1": 23, "speed_km_per_s": 3.1, "lifetime_ps": 22, "percent_of_heat": 1.6}, {"branch": 3, "at": "q = (0, 0, 1/9)", "equivalent_wavevectors": 2, "frequency_cm-1": 36, "speed_km_per_s": 5.0, "lifetime_ps": 7.7, "percent_of_heat": 1.5}, {"branch": 3, "at": "q = (1/5, 1/17, 0)", "equivalent_wavevectors": 4, "frequency_cm-1": 40, "speed_km_per_s": 4.7, "lifetime_ps": 5.4, "percent_of_heat": 1.4}, {"branch": 2, "at": "q = (1/5, 1/17, −1/9)", "equivalent_wavevectors": 4, "frequency_cm-1": 26, "speed_km_per_s": 2.9, "lifetime_ps": 10, "percent_of_heat": 1.1}], "heat_capacity_weighted_anharmonic_linewidth_percent_of_frequency": 6.3, "cubic_forces_at_classical_thermal_displacements_percent_of_harmonic": 20, "four_phonon_percent_of_heat_carrying_phonons_scattering": 10, "tunnelling_percent_of_conductivity": 21}, "ground_state": {"method": "r²SCAN", "program": "dft", "energy_above_hull_meV_per_atom": 89, "magnetic_order": "ferrimagnetic"}, "notes_on_the_results": {"notes": ["The direction of the lowest principal value lies 16° from a.", "The conductivity would be 10% higher without four-phonon scattering, and 1% lower in the relaxation-time approximation.", "Our own correction for the longest sound waves, which phono3py's mesh samples poorly, gives 9% of the conductivity.", "The grains' walls are taken to scatter every phonon. The conductivity in grains includes 0.33 W/(m K) of tunnelling, which was calculated again with the walls' scattering added to the modes' widths. The values by axis within one grain include tunnelling.", "Tunnelling isn't calculated again for the mean values without four-phonon scattering and with one isotope of each element, but is held at 0.33 W/(m K).", "By the fitted force constants, the lowest optical mode at Γ is 92 cm⁻¹, with 77% of its kinetic energy on Co, 12% on S and 11% on Mn; and the lowest mode of the waves that double the cell, at q = (1, 0, 1/2), is 62 cm⁻¹, with 35% of its kinetic energy on Mn, 34% on Co and 31% on S (22% on S1). A mode can be low because its atoms are heavy, so these shares needn't show which atom is held most loosely.", "At 300 K its phonons are strongly damped. Heat then also shifts their frequencies, which is left out, and can change the value by a third or more.", "A separate calculation of its harmonic spectrum, by frozen waves, found no imaginary mode at its own wavevectors.", "The remaining notes are on the crystal's structure and ground state.", "Another structure of this formula, one from Alexandria in space group Fd-3m, lies 85 meV per atom below the crystal."]}, "run_times": {"this_property": ["Drawing of randomly displaced supercells: 2 s on 4 vCPUs (AMD EPYC).", "r²SCAN single point, 210 runs (spin-polarised): from 13 s (21 atoms, 48 k-points) to 4.0 min (35 atoms, 72 k-points) on 16 vCPUs, summing to 3.4 h.", "phono3py and FourPhonon, phonon Boltzmann transport with three-phonon scattering and randomly sampled four-phonon processes, after a fit of force constants to given forces (7 atoms, 1,530 three-phonon q-points): 7.0 min on 16 vCPUs (AMD EPYC).", "Together these used 56 vCPU-hours."]}}